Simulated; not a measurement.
{"formula": "Pd2Ge", "space_group": "P-62m", "property": "relaxed structure and ground state", "method": {"name": "RPBE", "program": "dft", "in_general": "The crystal is relaxed with density functional theory in a plane-wave PAW code, using RPBE, a GGA functional, with spin. DFT starts from a learned potential's guess (PET-MAD or PET-OMat) where that lies near the starting structure, and from the starting structure too where the guess goes far. A few collinear magnetic orders are tried wherever a moment survives, and the relaxation keeps the starting symmetry unless such an order lowers it. All this is at 0 K, for perfectly ordered crystals, without zero-point energy, spin–orbit coupling, a Hubbard U or long-range dispersion forces."}, "values": {"volume_Å3_per_atom": 15.81, "density_g_per_cm3": 9.99, "formation_energy_eV_per_atom": -0.512, "band_gap_eV": 0.0, "magnetic_order": "none"}, "structure": {"cell": {"a": 6.808, "c": 3.545}, "sites": [["Pd", "3f", 0.3924, 0, 0], ["Pd", "3g", 0.7322, 0, 0.5], ["Ge", "1a", 0, 0, 0], ["Ge", "2d", "1/3", "2/3", 0.5]], "relaxed_in": "RPBE", "starting_structure": "a calculated one from the Materials Project", "before_relaxation": {"space_group": "P-62m", "cell": {"a": 6.693, "c": 3.498}, "sites": [["Pd", "3f", 0.3936, 0, 0], ["Pd", "3g", 0.7334, 0, 0.5], ["Ge", "1a", 0, 0, 0], ["Ge", "2d", "1/3", "2/3", 0.5]]}}, "notes_on_the_results": {"notes": ["Relaxed Pd₂Ge: space group P-62m, 9 atoms in the primitive cell, 15.81 Å³ per atom, 9.99 g/cm³", "Neighbours: Pd1 has 5 Ge (1 at 2.67 and 4 at 2.75 Å) and 6 Pd (2 at 2.91 and 4 at 2.96 Å). Pd2 has 4 Ge (2 at 2.52 and 2 at 2.54 Å) and 6 Pd (2 at 2.91 and 4 at 2.96 Å). Ge1 has 9 Pd (6 at 2.54 and 3 at 2.67 Å) [tricapped trigonal prism]. Ge2 has 9 Pd (3 at 2.52 and 6 at 2.75 Å). The shortest Ge–Ge distance is 3.55 Å.", "Formation energy: −0.512 eV per atom, from fcc Pd (space group Fm-3m, ferromagnetic in RPBE, unlike the real metal) and Ge (space group Fd-3m).", "Magnetism: no moments. No lower state came from starting with parallel spins.", "Band gap (RPBE): none, so it is a metal. Its electrons could fill whole bands, but these overlap the next by at least 1.79 eV. The density of states at the Fermi level, averaged over about 0.1 eV, is 0.23 per eV per atom."]}, "run_times": {"this_calculation": ["RPBE single point, 5 runs (9 atoms): from 8 s (112 k-points, spin-polarised) to 17 s (896 k-points) on 4 vCPUs (Intel Xeon), summing to 55 s.", "RPBE relaxation (9 atoms, 396 k-points, 9 steps): 34 s on 4 vCPUs (Intel Xeon).", "RPBE relaxation (9 atoms, 896 k-points, 5 steps): 25 s on 16 vCPUs (AMD EPYC).", "RPBE single point with band energies (9 atoms, 396 k-points, bands at 158 k-points): 24 s on 4 vCPUs (Intel Xeon).", "Together these used 14 vCPU-minutes."]}}